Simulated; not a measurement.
{"material": "amorphous SiO₂/largely crystalline HfO₂ with an oxide layer of U, at 10.9×10¹⁴ cations/cm²", "family": "thinner and thicker dipole layers between amorphous silica and largely crystalline hafnia", "design": {"dopant": "U", "codopant": null, "share": 50, "cations": 12}, "added_cations_1e14_per_cm2": {"U": 10.88}, "method": "Learned potentials made this structure. NEP89 quenched the two films, and PET-MAD relaxed them, and then, with every mass set to 25 u, melted the middle of the stack at 5000 K, held it at 3200 K for 4.5 ps, cooled it to 1400 K in 9 ps and then to 100 K, and relaxed it. r²SCAN at 500 eV (PAW, Γ point, dipole correction) then relaxed it for up to 12 steps, towards 0.12 eV/Å. Atoms tagged 0 stayed where the potentials put them, and those tagged 2 moved as one body. The undoped stacks' and crystalline oxides' values were calculated beforehand in the DFT code, with the same PAW files. A threshold shift is the vacuum step of a blank, which is the same stack with a layer of HfO₂, less this stack's. The blank's layer has as many cations as this one. What HSE06 adds to the blank is taken from a blank with eight. No cell was tested for whether bonds still join the silica to the hafnia.", "check_against_measurements": "At this dose the method failed its check. With La, Al and Y, mean shifts from the blank were 0.37 V off, where predicting no shift gives 0.29, though the three came out in the measured order. From the stack with no layer, which wasn't the check's zero, they were 0.20 V off. The measured values were interpolated or scaled from other doses, and the other elements and quantities are unchecked at this one. No measured shift was compared for U.", "limits": "There is no silicon channel, gate metal or fixed charge, and the layer was put at the interface by hand. The potentials have no explicit long-range electrostatics. PET-MAD's energies favour large dipoles more than r²SCAN's do, so it probably exaggerates differences between layers. The slab's free faces can set its gap. The melt's height is fixed by an assumed volume for each oxide, which the added thickness mostly repeats.", "note": "This is one small glass. Its step scatters from glass to glass by 0.6 to 1.2 V, depending on the layer, so only the mean of many is a prediction. A state's shares are as the DFT code divides it among the atoms, and another division would give other shares.", "zero_of_the_shifts": "The blank only adds HfO₂ to HfO₂, which should shift nothing, yet its vacuum step lies 0.41 ± 0.05 V from that of the stack with no layer, for an unknown cause. So the zero of these shifts is unsure by about that much, and those from the blank were mostly more negative than the measured ones. This layer's mean shift is negative from the blank and positive from the stack with no layer, so the calculation doesn't show which way it moves a threshold.", "threshold_shift_of_all_cells_V": {"mean": -0.301, "standard_error": 0.068, "cells": 117, "mean_from_the_stack_with_no_layer": 0.096}, "r2SCAN": {"vacuum_step_hafnia_less_silica_eV": -1.798, "slab_gap_eV": 1.447, "highest_filled_state_shares": {"O": 0.92, "Si": 0.0, "Hf": 0.03, "U": 0.05}, "lowest_empty_state_shares": {"O": 0.12, "Si": 0.0, "Hf": 0.01, "U": 0.87}, "threshold_shift_V": 1.704, "largest_force_left_eV_per_angstrom": 1.653, "dopants": {"U": {"effective_coordination_number": 4.22, "oxygen_bond_angstrom": 1.989, "share_of_its_oxygens_on_Si": 0.19, "share_of_its_oxygens_on_Hf": 0.32}}, "Si_O_Si_bridges": 43, "oxygens_on_one_Si": 10, "O_O_bonds": 0}, "HSE06_on_that_structure": {"vacuum_step_hafnia_less_silica_eV": -1.928, "slab_gap_eV": 2.764}, "structure_from_the_learned_potentials": {"cell_angstrom": [10.5, 10.5, 33.0], "elements": "O O O O Si O O Si O O O Si O O Si O O Si O O O O O O O O O O Si O Si O Si O O Si O Si O O O O Si O Si O O Si O O Si Si Si O O Si O O O O O Si Si O Si Si O Si Si Si O O O O O O O O O O O Hf Hf O Hf Hf O O O O O O O O O O O O O Hf O Hf O Hf O O O Hf O O O O Hf O O O O O Hf O Hf O Hf Hf Hf Hf Hf Hf Hf Hf O O O Hf Hf O O Hf O O O Hf O Hf U U O O O U O O O O U O O O U U O U O U O O O O O U O O O O O U U O O O O O O O O O O U O O O O", "tags": "101111010100111100110011010010011000100010010101010101110000000101001001112111112221212111222121222222121211122211112212112111112122122222221112111111111111111111111111111111111111111111111111", "positions_angstrom": [[1.19, 2.0, 10.041], [8.316, 8.392, 5.631], [5.326, 3.522, 11.33], [2.636, 3.925, 10.96], [1.45, 2.923, 11.372], [7.692, 2.934, 12.0], [6.318, 6.711, 5.453], [4.095, 3.584, 10.33], [1.421, 1.264, 5.706], [6.238, 1.121, 10.555], [6.534, 1.057, 6.131], [5.37, 5.598, 6.144], [4.156, 9.937, 10.425], [4.403, 4.888, 9.471], [8.804, 7.571, 11.033], [0.088, 3.671, 11.906], [9.181, 1.003, 5.773], [1.27, 0.757, 9.003], [3.376, 6.526, 20.091], [6.128, 5.506, 12.766], [0.269, 9.429, 5.907], [5.67, 9.144, 5.939], [10.292, 8.056, 11.411], [3.6, 7.464, 9.373], [2.613, 5.385, 7.747], [7.722, 7.484, 12.243], [7.86, 4.992, 8.309], [8.038, 2.604, 7.489], [6.172, 7.14, 12.659], [3.978, 0.631, 5.907], [2.709, 4.539, 6.363], [9.064, 6.16, 10.26], [3.877, 8.357, 10.721], [3.137, 3.019, 6.66], [5.168, 0.045, 8.205], [8.206, 8.943, 8.531], [1.124, 9.892, 9.88], [0.126, 0.5, 6.29], [1.202, 4.577, 5.771], [2.591, 0.856, 8.076], [3.914, 3.87, 13.828], [9.595, 8.329, 7.953], [6.825, 8.054, 6.214], [5.117, 7.748, 11.571], [2.78, 1.459, 6.576], [4.083, 2.1, 9.625], [8.992, 4.563, 5.969], [0.962, 7.319, 17.089], [10.44, 6.802, 5.979], [5.376, 1.631, 13.002], [10.389, 5.257, 6.452], [1.056, 9.044, 11.278], [3.793, 6.082, 8.588], [10.108, 8.094, 16.467], [9.189, 3.507, 9.905], [6.224, 2.256, 11.768], [3.939, 5.173, 5.476], [8.042, 10.459, 7.966], [7.034, 8.044, 7.843], [0.086, 0.824, 7.902], [4.993, 6.322, 7.545], [9.786, 8.22, 6.337], [7.77, 4.099, 6.959], [8.159, 8.751, 10.102], [9.235, 4.966, 9.178], [4.915, 0.678, 9.688], [6.305, 4.276, 6.301], [5.329, 0.082, 6.582], [9.209, 2.855, 11.406], [7.97, 1.132, 6.854], [10.423, 5.112, 8.086], [2.446, 8.25, 11.466], [9.514, 5.372, 21.943], [3.706, 1.254, 19.593], [5.743, 7.04, 27.493], [7.058, 5.435, 21.415], [4.784, 0.054, 23.866], [9.728, 7.096, 23.842], [6.583, 0.324, 19.977], [3.197, 10.028, 17.314], [8.505, 1.789, 25.731], [1.785, 8.786, 27.12], [4.372, 0.037, 26.02], [7.672, 1.548, 14.57], [9.619, 3.539, 26.02], [6.031, 5.237, 23.47], [5.784, 5.283, 25.537], [7.044, 7.01, 23.619], [6.344, 4.013, 18.79], [4.391, 9.233, 19.772], [8.185, 7.035, 27.546], [2.933, 0.036, 27.544], [3.256, 5.287, 25.732], [6.724, 8.407, 21.504], [0.492, 7.038, 27.492], [4.87, 5.657, 16.414], [5.743, 3.536, 27.495], [0.535, 8.785, 25.535], [2.933, 3.536, 27.547], [1.785, 5.286, 27.119], [8.184, 0.036, 27.544], [7.037, 8.785, 27.121], [0.951, 2.719, 18.308], [1.786, 1.784, 27.12], [2.021, 4.941, 22.216], [0.534, 5.287, 25.533], [4.006, 8.802, 22.126], [0.542, 8.74, 23.388], [4.521, 7.127, 23.892], [3.256, 1.788, 25.731], [8.507, 8.786, 25.731], [8.505, 5.287, 25.73], [8.417, 7.204, 22.121], [1.4, 8.095, 21.538], [7.27, 0.369, 22.785], [9.064, 7.038, 20.132], [8.184, 3.538, 27.547], [5.783, 1.778, 25.538], [3.091, 6.896, 22.199], [0.533, 1.778, 25.536], [3.572, 3.628, 22.025], [9.992, 0.01, 23.987], [7.036, 1.785, 27.122], [5.711, 8.73, 23.319], [0.497, 1.642, 23.321], [0.412, 5.351, 23.362], [5.707, 2.263, 19.671], [8.378, 0.635, 21.075], [4.37, 3.538, 26.024], [6.074, 1.792, 23.453], [2.933, 7.036, 27.545], [5.784, 8.784, 25.537], [4.582, 5.417, 22.115], [9.622, 0.037, 26.018], [7.036, 5.286, 27.122], [3.256, 8.786, 25.73], [0.493, 3.538, 27.489], [4.371, 7.038, 26.021], [5.743, 0.038, 27.493], [0.492, 0.037, 27.492], [9.735, 10.226, 14.835], [10.491, 8.519, 20.107], [4.888, 1.822, 21.777], [9.622, 7.037, 26.018], [2.22, 0.885, 18.157], [1.219, 3.849, 16.73], [3.286, 8.782, 14.071], [2.964, 4.647, 18.02], [1.792, 4.568, 15.205], [9.238, 9.87, 16.914], [5.754, 1.354, 17.755], [4.482, 3.498, 23.874], [1.877, 10.337, 23.112], [0.914, 10.0, 12.581], [3.162, 0.179, 21.522], [5.994, 6.572, 19.228], [2.214, 2.088, 22.152], [0.643, 0.2, 17.156], [6.105, 8.863, 19.289], [4.46, 5.501, 18.767], [8.598, 1.168, 17.224], [0.288, 0.999, 13.727], [1.691, 10.397, 20.193], [5.73, 5.064, 14.774], [9.646, 1.363, 11.863], [4.867, 0.336, 15.267], [9.235, 4.236, 18.744], [7.045, 3.539, 23.439], [2.392, 0.666, 14.639], [6.667, 1.327, 16.044], [9.43, 10.14, 19.578], [10.319, 3.492, 23.906], [2.722, 2.288, 16.558], [7.477, 4.909, 15.279], [0.11, 2.417, 14.98], [3.714, 2.034, 14.354], [8.152, 4.729, 20.051], [4.262, 3.696, 20.162], [5.126, 8.328, 17.15], [7.697, 8.586, 18.473], [0.499, 5.762, 17.224], [7.545, 2.559, 20.593], [2.359, 7.519, 16.314], [5.713, 7.469, 14.201], [5.374, 2.937, 15.547], [7.388, 9.743, 16.167], [9.892, 1.662, 21.745], [4.129, 8.639, 15.611], [1.034, 8.017, 18.545], [1.975, 2.072, 12.648], [9.48, 8.951, 21.991], [1.755, 7.021, 23.726]]}, "structure_after_r2SCAN": {"cell_angstrom": [10.5, 10.5, 33.0], "elements": "O O O O Si O O Si O O O Si O O Si O O Si O O O O O O O O O O Si O Si O Si O O Si O Si O O O O Si O Si O O Si O O Si Si Si O O Si O O O O O Si Si O Si Si O Si Si Si O O O O O O O O O O O Hf Hf O Hf Hf O O O O O O O O O O O O O Hf O Hf O Hf O O O Hf O O O O Hf O O O O O Hf O Hf O Hf Hf Hf Hf Hf Hf Hf Hf O O O Hf Hf O O Hf O O O Hf O Hf U U O O O U O O O O U O O O U U O U O U O O O O O U O O O O O U U O O O O O O O O O O U O O O O", "tags": "101111010100111100110011010010011000100010010101010101110000000101001001112111112221212111222121222222121211122211112212112111112122122222221112111111111111111111111111111111111111111111111111", "positions_angstrom": [[1.192, 2.013, 10.045], [8.316, 8.392, 5.631], [5.383, 3.443, 11.365], [2.718, 3.886, 11.008], [1.46, 2.957, 11.371], [7.759, 2.847, 12.109], [6.318, 6.711, 5.453], [4.155, 3.555, 10.343], [1.421, 1.264, 5.706], [6.379, 1.13, 10.436], [6.534, 1.057, 6.131], [5.37, 5.598, 6.144], [4.356, 9.887, 10.488], [4.419, 4.865, 9.469], [8.977, 7.618, 10.993], [0.136, 3.815, 11.836], [9.181, 1.003, 5.773], [1.27, 0.757, 9.003], [4.442, 5.644, 20.111], [6.654, 5.399, 12.501], [0.269, 9.429, 5.907], [5.67, 9.144, 5.939], [10.476, 8.046, 11.367], [3.651, 7.453, 9.404], [2.613, 5.385, 7.747], [7.949, 7.592, 12.242], [7.86, 4.992, 8.309], [8.038, 2.604, 7.489], [6.449, 7.006, 12.509], [3.978, 0.631, 5.907], [2.709, 4.539, 6.363], [9.118, 6.187, 10.234], [4.04, 8.308, 10.751], [3.137, 3.019, 6.66], [5.168, 0.045, 8.205], [8.206, 8.943, 8.531], [1.232, 9.889, 9.881], [0.126, 0.5, 6.29], [1.202, 4.577, 5.771], [2.591, 0.856, 8.076], [4.837, 4.088, 14.068], [9.595, 8.329, 7.953], [6.825, 8.054, 6.214], [5.284, 7.618, 11.552], [2.78, 1.459, 6.576], [4.122, 2.054, 9.668], [8.992, 4.563, 5.969], [1.904, 6.764, 16.822], [10.44, 6.802, 5.979], [5.54, 1.41, 12.904], [10.389, 5.257, 6.452], [1.222, 9.059, 11.288], [3.793, 6.082, 8.588], [11.192, 7.823, 16.412], [9.124, 3.52, 9.955], [6.324, 2.177, 11.688], [3.939, 5.173, 5.476], [8.042, 10.459, 7.966], [7.034, 8.044, 7.843], [0.086, 0.824, 7.902], [4.993, 6.322, 7.545], [9.786, 8.22, 6.337], [7.77, 4.099, 6.959], [8.273, 8.795, 10.107], [9.235, 4.966, 9.178], [4.989, 0.656, 9.682], [6.305, 4.276, 6.301], [5.329, 0.082, 6.582], [9.288, 2.906, 11.461], [7.97, 1.132, 6.854], [10.423, 5.112, 8.086], [2.619, 8.294, 11.52], [10.957, 4.469, 21.772], [5.133, 0.341, 19.929], [7.08, 6.268, 27.378], [8.494, 4.725, 21.36], [6.029, -0.657, 23.656], [11.055, 6.288, 23.657], [7.974, -0.458, 19.757], [4.14, 9.405, 17.477], [9.843, 1.017, 25.616], [3.123, 8.014, 27.005], [5.709, -0.735, 25.905], [8.539, 1.057, 14.569], [10.957, 2.767, 25.905], [7.391, 4.517, 23.349], [7.121, 4.511, 25.422], [8.396, 6.314, 23.491], [8.157, 3.225, 19.012], [5.698, 8.37, 19.564], [9.522, 6.263, 27.431], [4.27, -0.736, 27.429], [4.594, 4.515, 25.617], [8.173, 7.723, 21.326], [1.83, 6.266, 27.377], [5.952, 4.44, 16.916], [7.08, 2.764, 27.38], [1.872, 8.013, 25.42], [4.271, 2.764, 27.432], [3.122, 4.514, 27.004], [9.522, -0.736, 27.429], [8.375, 8.013, 27.006], [2.634, 1.798, 19.081], [3.123, 1.012, 27.005], [3.417, 4.145, 22.242], [1.871, 4.515, 25.418], [5.432, 7.969, 21.994], [1.835, 7.949, 23.311], [5.898, 6.336, 23.79], [4.594, 1.016, 25.616], [9.845, 8.014, 25.616], [9.842, 4.515, 25.615], [9.733, 6.436, 21.942], [2.72, 7.231, 21.522], [8.502, -0.566, 22.828], [10.548, 6.253, 20.071], [9.521, 2.766, 27.432], [7.121, 1.006, 25.423], [4.444, 6.098, 22.262], [1.87, 1.006, 25.421], [4.972, 2.881, 21.842], [11.328, -0.78, 23.878], [8.373, 1.013, 27.007], [7.152, 8.046, 23.169], [1.827, 0.86, 23.21], [1.783, 4.554, 23.292], [7.166, 1.512, 19.756], [9.664, -0.394, 21.105], [5.708, 2.766, 25.909], [7.504, 1.124, 23.397], [4.271, 6.264, 27.43], [7.122, 8.012, 25.422], [5.952, 4.643, 21.962], [10.959, -0.735, 25.903], [8.374, 4.514, 27.007], [4.594, 8.014, 25.615], [1.83, 2.766, 27.374], [5.709, 6.266, 25.906], [7.081, -0.734, 27.378], [1.83, -0.735, 27.377], [10.62, 10.041, 15.022], [11.917, 7.738, 20.026], [6.402, 1.282, 21.712], [10.959, 6.265, 25.903], [3.428, 0.323, 18.407], [1.973, 3.303, 16.94], [3.946, 8.8, 14.134], [3.371, 4.248, 17.985], [2.775, 3.546, 15.261], [10.305, 9.516, 17.146], [6.642, 1.036, 17.785], [5.871, 2.758, 23.751], [3.234, 9.504, 23.086], [1.109, 10.044, 12.559], [4.577, -0.603, 21.625], [6.959, 5.965, 19.095], [3.629, 1.304, 22.18], [1.623, -0.16, 17.32], [7.368, 8.028, 18.981], [5.297, 4.896, 18.6], [9.496, 0.811, 17.404], [0.606, 1.02, 13.837], [3.04, 9.545, 20.267], [6.512, 4.702, 14.478], [9.85, 1.492, 12.046], [5.685, 0.039, 15.387], [10.976, 3.327, 18.763], [8.468, 2.838, 23.449], [2.936, 0.697, 14.461], [7.618, 0.882, 16.139], [10.714, 9.31, 19.431], [11.648, 2.7, 23.77], [3.774, 1.775, 16.738], [8.175, 5.087, 14.958], [0.665, 2.22, 15.471], [4.501, 1.732, 14.709], [9.716, 3.727, 20.153], [5.573, 2.956, 19.871], [5.942, 7.516, 16.893], [9.004, 7.668, 18.275], [1.252, 5.263, 16.7], [8.958, 1.649, 20.817], [3.251, 6.921, 15.97], [6.087, 7.134, 14.108], [6.342, 2.518, 15.242], [8.262, 9.378, 16.487], [11.246, 0.662, 21.63], [4.875, 8.275, 15.547], [2.231, 7.131, 18.361], [1.919, 2.187, 12.726], [10.803, 8.233, 21.856], [3.104, 6.251, 23.741]]}, "run_times": ["melt and quench of 2 cells with the learned potential PET-MAD, 64 runs (192 atoms): 3,184 to 7,906 s each on 4 vCPUs (AMD EPYC, Intel Xeon).", "r²SCAN relaxation, 128 runs (192 atoms): 1,016 to 10,690 s each on 16 vCPUs (AMD EPYC, Intel Xeon).", "HSE06 single point, 4 runs (192 atoms): 844 to 1,442 s each on 16 vCPUs (AMD EPYC)."]}